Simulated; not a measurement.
{"formula": "CaGd2O4", "space_group": "Pnma", "property": "band gap and magnetic moments under pressure", "method": {"name": "r²SCAN, from cells of slightly less and more volume with the shape and atoms relaxed, at 0 K", "program": "dft", "known_error": "In our tests of r²SCAN on nine mostly stiff crystals without moments, the gap's dE/d ln V was on average 1.0 eV from the measured one and its dE/dP 7 meV per GPa, though a soft crystal's error per GPa can be many times that, and those tests say nothing of a magnet's slopes."}, "notes": ["The remaining notes are on the crystal's structure and ground state.", "The gap in r²SCAN is typically 20 to 30% too narrow, by our tests.", "r²SCAN can choose the wrong magnetic order, or give one to a crystal that really has none."], "caution": "Some of these results are doubtful; see the notes after them.", "values": {"gap_slope_with_pressure_meV_per_GPa": null, "gap_slope_with_log_volume_eV": null, "least_direct_gap_slope_with_log_volume_eV": 2.95, "log_moment_slope_with_log_volume": 0.0, "hydrostatic_bulk_modulus_GPa": 88.8}, "structure": {"cell": {"a": 9.758, "b": 3.44, "c": 11.807}, "sites": [["Ca", "4c", 0.2537, 0.25, 0.1467], ["Gd", "4c", 0.0646, 0.25, 0.8828], ["Gd", "4c", 0.0984, 0.25, 0.3919], ["O", "4c", 0.0182, 0.25, 0.2101], ["O", "4c", 0.0661, 0.25, 0.5868], ["O", "4c", 0.2728, 0.25, 0.8055], ["O", "4c", 0.3519, 0.25, 0.5109]], "relaxed_in": "r²SCAN", "starting_structure": "a calculated one from the Alexandria database"}, "ground_state": {"method": "r²SCAN", "program": "dft", "energy_above_hull_meV_per_atom": 75, "band_gap_eV": 3.83, "magnetic_order": "antiferromagnetic"}, "notes_on_the_results": {"notes": ["With 2% less and more volume (steps of 0.02 in ln V), and the shape and atoms relaxed, in the same magnetic order, the pressure changes by +2.02 and −1.53 GPa, which is a bulk modulus of 88.8 GPa. Each 1% of volume changes a by 0.65%, b by 0.04% and c by 0.31%.", "The r²SCAN gap changes by −54 meV when squeezed and by +64 meV when stretched. Those make no single slope, as the top of the valence bands moves to another k-point when squeezed. The squeezed side alone gives a dE/d ln V of 2.68 eV and the stretched side 3.21, and neither counts as a result.", "The least direct gap changes by −60 meV when squeezed and by +58 meV when stretched, so its dE/d ln V is 2.95 eV and its dE/dP is −33.2 meV per GPa.", "The integral of the spin density's size, which is 2.02 μB per atom, changes by −0.01% when squeezed and by +0.01% when stretched, so d ln m/d ln V is 0.00."]}, "run_times": {"this_property": ["r²SCAN relaxation in a fixed cell, 8 runs (28 atoms, 96 k-points, spin-polarised): from 63 s to 4.2 min (both of those: 5 steps) on 16 vCPUs, summing to 21 min.", "r²SCAN single point with band energies, 3 runs (28 atoms, 96 k-points, bands at 36 k-points, spin-polarised): 72 s to 1.8 min each on 16 vCPUs (Intel Xeon), summing to 4.2 min.", "Together these used 6.8 vCPU-hours."]}}